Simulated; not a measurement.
{"formula": "Sr5SeS4", "space_group": "C2/m", "property": "refractive index and optical absorption", "method": {"name": "r²SCAN+rVV10 by independent particles, moved to HSE06's gap, without excitons, local fields, phonons or spin–orbit coupling", "program": "dft", "known_error": "In our tests on 54 crystals with direct gaps over 1.2 eV, it missed the refractive index measured below the gap by 3% on average, while Abbe numbers were about a quarter too high, and absorption near the edge was often only half the measured."}, "notes": ["The onsets share the error of HSE06's gap. In our tests on 150 semiconductors to which it gave 1 to 4 eV, HSE06 missed the measured gap by 0.3 eV on average, and was up to about 1 eV too narrow in ionic ones.", "Coordinates of k are in the reciprocal axes of the conventional cell.", "The remaining notes are on the crystal's structure and ground state.", "The gap in r²SCAN+rVV10 is typically 20 to 30% too narrow, by our tests."], "caution": "Some of these results are doubtful; see the notes after them.", "structure": {"cell": {"a": 14.216, "b": 4.285, "c": 10.502, "beta": 119.5}, "sites": [["Sr", "2a", 0, 0, 0], ["Sr", "4i", 0.2019, 0, 0.8045], ["Sr", "4i", 0.3969, 0, 0.6034], ["Se", "2c", 0, 0, 0.5], ["S", "4i", 0.2007, 0, 0.2981], ["S", "4i", 0.4008, 0, 0.0996]], "relaxed_in": "r²SCAN+rVV10", "starting_structure": "a calculated one from the Alexandria database"}, "values": {"refractive_index_at_long_wavelengths": 2.1, "electronic_permittivity": 4.4, "refractive_index_at_589_nm": 2.18, "birefringence_at_long_wavelengths": 0.001, "birefringence_at_589_nm": 0.001, "abbe_number": 18, "onset_of_direct_absorption_at_1_per_μm_eV": 3.82, "onset_above_band_gap_eV": 0.53, "onset_of_direct_absorption_at_10_per_μm_eV": 3.99, "direct_absorption_at_589_nm_per_μm": 0, "efficiency_of_an_ideal_solar_cell_0.5_μm_thick_by_direct_absorption_percent": 0.3}, "ground_state": {"method": "r²SCAN+rVV10", "program": "dft", "energy_above_hull_meV_per_atom": 5, "magnetic_order": "none"}, "notes_on_the_results": {"notes": ["Every transition is moved up by 0.57 eV, which makes the least direct gap 3.67 eV, as in HSE06. The band gap in HSE06 is 3.29 eV, and without phonons nothing is absorbed between the two.", "The transition across r²SCAN+rVV10's least direct gap, at the zone-boundary point k = (1, 0, 0), is weak: its Kane energy 2|p|²/m is 0.77 eV, as a mean over polarisations. The first transition at that point whose mean Kane energy is 1 eV or more lies 0.18 eV higher.", "Some polarisation reaches 1 per μm at 3.68 eV, and at 3.84 eV all of them do, a spread of 0.16 eV. The first polarisation lies along b and the last at 48° from c, 90° apart.", "Up to 11 eV, the mean ε₂, smoothed, has peaks of 6.5 at 7.2 eV and 6.8 at 8.0 eV.", "Spin–orbit coupling, which is left out, narrows the band gap by 0.06 eV, and may move the onsets by as much."]}, "run_times": {"this_property": ["HSE06 single point with band energies (10 atoms, 36 k-points, bands at 3 k-points): 21 s on 16 vCPUs (AMD EPYC).", "r²SCAN+rVV10 single point with independent-particle optics, 2 runs (10 atoms, 81 k-points): 29 s (1 k-point for the optics, 47 empty bands) and 13 min (75 empty bands) on 4 vCPUs (AMD EPYC).", "Together these used 59 vCPU-minutes."]}}